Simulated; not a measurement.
{"formula": "AgAu2Sn8", "space_group": "C2/m", "property": "Mössbauer parameters", "of": {"nucleus": "119Sn"}, "method": {"name": "r²SCAN", "program": "dft", "known_error": "In our tests its isomer shifts missed 27 measured ones by 0.12 mm/s on average, and its splittings were typically a quarter off, and too large for tin(II)."}, "notes": ["The parameters are for atoms at rest. Velocities are for the γ ray of 23.87 keV. The splitting has the sign of eQVzz, for the excited level's tabulated quadrupole moment Q of −132 mb (Stone, IAEA, INDC(NDS)-0833, 2021). A site's number counts its element's sites in the structure's order.", "The isomer shift is against CaSnO₃ or SnO₂, from the density at the nucleus by a straight line that is fitted to the measured shifts of 27 sites. How well it ranks similar crystals hasn't been tested.", "Spin–orbit coupling is left out, which can move the gradients at and beside Au and Sn. In our tests it moved some heavy elements' by next to nothing, and Bi's in Bi₂Se₃ by over half.", "The remaining notes are on the crystal's structure and ground state.", "r²SCAN puts grey tin, the reference for Sn, about 0.1 eV per atom too far below white tin, the metal (against the real difference in Mehl et al., arXiv:2010.07168). So a metal's formation energy can be about 0.1 eV too high for each Sn atom, as our fit to measured intermetallics also finds, with a wide scatter. That changes its energy above the hull only where elemental Sn is a competing phase."], "values": {"sites": {"Sn1": {"isomer_shift_mm_per_s": 2.93, "quadrupole_splitting_mm_per_s": 0.38, "Vzz_1e21_V_per_m2": -4.32, "asymmetry": 0.65, "Vzz_axis": "at 64° to its shortest bond (to Au)"}, "Sn2": {"isomer_shift_mm_per_s": 2.78, "quadrupole_splitting_mm_per_s": 0.44, "Vzz_1e21_V_per_m2": -4.95, "asymmetry": 0.63, "Vzz_axis": "along a (towards a neighbouring Ag)"}, "Sn3": {"isomer_shift_mm_per_s": 2.63, "quadrupole_splitting_mm_per_s": -0.16, "Vzz_1e21_V_per_m2": 1.9, "asymmetry": 0.23, "Vzz_axis": "at 62° to its shortest bond (to Au)"}, "Sn4": {"isomer_shift_mm_per_s": 2.55, "quadrupole_splitting_mm_per_s": -0.4, "Vzz_1e21_V_per_m2": 4.74, "asymmetry": 0.22, "Vzz_axis": "at 79° to its shortest bond (to Au)"}}, "mean_isomer_shift_mm_per_s": 2.72}, "structure": {"cell": {"a": 19.546, "b": 4.213, "c": 6.748, "beta": 97.66}, "sites": [["Ag", "2a", 0, 0, 0], ["Au", "4i", 0.3274, 0, 0.3366], ["Sn", "4i", 0.0918, 0, 0.4219], ["Sn", "4i", 0.1472, 0, 0.9749], ["Sn", "4i", 0.2757, 0, 0.7104], ["Sn", "4i", 0.467, 0, 0.2663]], "relaxed_in": "r²SCAN", "starting_structure": "a calculated one from the Alexandria database"}, "ground_state": {"method": "r²SCAN", "program": "dft", "energy_above_hull_meV_per_atom": 135, "magnetic_order": "none"}, "notes_on_the_results": {"notes": ["At Sn1, a coarser mesh of k-points changes the quadrupole splitting by 0.04 mm/s.", "At Sn3, a coarser mesh of k-points changes the quadrupole splitting by 0.03 mm/s.", "By Löwdin's projections, Sn1's valence shell holds 1.74 s and 2.32 p electrons, of which the p orbital along the axis of Vzz holds 0.80 electrons, and the two across it 0.76 each on average; Sn2's valence shell holds 1.68 s and 2.45 p electrons, of which the p orbital along the axis of Vzz holds 0.86 electrons, and the two across it 0.80 each on average; Sn4's valence shell holds 1.63 s and 2.57 p electrons, of which the p orbital along the axis of Vzz holds 0.80 electrons, and the two across it 0.88 each on average. These counts move charge from anions to cations, so they compare only between sites with like neighbours, and to about 0.03 electron. In our tests an imbalance of under 0.2 electron followed the gradient poorly. In a few test crystals an s electron was worth about +3.6 mm/s of shift, and a p electron −0.4."]}, "run_times": {"this_property": ["r²SCAN single point with electric field gradients, 2 runs (11 atoms): 22 s (336 k-points) and 33 s (750 k-points) on 16 vCPUs (Intel Xeon).", "r²SCAN single point (11 atoms, 336 k-points): 16 s on 16 vCPUs (AMD EPYC).", "Together these used 19 vCPU-minutes."]}}